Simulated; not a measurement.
{"formula": "YTiSbO6", "space_group": "P312", "property": "relaxed structure and formation energy", "method": {"name": "r²SCAN", "program": "dft", "known_error": "On oxides and halides in our tests, it missed measured formation enthalpies by 0.07 eV per atom and volumes by 1% on average. Its competing phases and elements may have used any of our builds. Put on one zero, their energies agreed within 0.13 meV per atom in nine of ten, but about one magnetic run in fifty ended in another state."}, "notes": ["A learned potential took the relaxation's first steps, and DFT finished it. No distortion of lower symmetry was looked for, except any that an order of spins or orbitals brings, so the crystal may be unstable against one.", "The values with spin–orbit coupling rest on a further run, with no atom moved. All the others leave it out.", "The hull is built from a list of measured and predicted phases of these elements, in the same method. Most of those were relaxed by a learned potential and then loosely by DFT, which in a few left the potential's cell as it was.", "In our tests the cohesive energies of 22 transition metals missed by 0.4 eV per atom on average, and a compound carries its elements' errors in proportion.", "Our list of phases has no other structure of this formula, so none was compared.", "In a wide-gap oxide of Ti, V, Nb, Ta, Mo or W, the gap in r²SCAN is typically 0 to 15% below the measured edge of absorption, by our tests."], "values": {"formation_energy_eV_per_atom": -2.841, "energy_above_hull_meV_per_atom": 20, "cohesive_energy_eV_per_atom": 6.0, "band_gap_eV": 3.4, "gap_is_direct": false, "least_direct_gap_eV": 3.55, "density_g_per_cm3": 5.23, "volume_Å3_per_atom": 12.5, "magnetic_order": "none", "formation_energy_with_spin_orbit_eV_per_atom": -2.837, "band_gap_with_spin_orbit_eV": 3.4, "least_direct_gap_with_spin_orbit_eV": 3.55, "dimensions_of_bonding": 3, "is_polar": false, "nearest_neighbours_Å": {"Ti–O": 1.97, "Sb–O": 1.98, "Y–O": 2.31}, "neighbours": {"Y": "6 O at 2.31 Å [YO₆ octahedron]", "Ti": "6 O at 1.97 Å [TiO₆ octahedron, angles 82 to 93°]", "Sb": "6 O at 1.98 Å [SbO₆ octahedron, angles 81 to 93°]", "O": "1 Ti at 1.97 Å, 1 Sb at 1.98 Å (Ti–O–Sb 98°) and 1 Y at 2.31 Å"}, "shortest_distances_of_other_pairs_Å": {"Ti–Sb": 2.98, "Y–Ti": 3.85, "Y–Sb": 3.85}, "lowest_mixture_of_other_formulas": [{"formula": "YSbO4", "space_group": "P-1", "share_of_atoms": 0.667, "formation_energy_eV_per_atom": -2.629, "structure_is_from": "the Materials Project"}, {"formula": "TiO2", "space_group": "I4_1/amd", "share_of_atoms": 0.333, "formation_energy_eV_per_atom": -3.326, "structure_is_from": "the Materials Project"}], "energy_above_that_mixture_meV_per_atom": 20}, "structure": {"cell": {"a": 5.17, "c": 4.86}, "sites": [["Y", "1a", 0, 0, 0], ["Ti", "1d", "1/3", "2/3", 0.5], ["Sb", "1f", "2/3", "1/3", 0.5], ["O", "6l", 0.002, 0.3625, 0.2784]], "relaxed_in": "r²SCAN", "before_relaxation": {"source": "a calculated one, made by putting other elements into a structure from the Materials Project or the Crystallography Open Database and relaxing it with the learned potential PET-OMat", "space_group": "P312", "cell": {"a": 5.219, "c": 4.902}, "sites": [["Y", "1a", 0, 0, 0], ["Ti", "1d", "1/3", "2/3", 0.5], ["Sb", "1f", "2/3", "1/3", 0.5], ["O", "6l", 0.0031, 0.3619, 0.2776]]}}, "notes_on_the_results": {"notes": ["Through its 6 O, Y shares corners with 6 Ti and 6 Sb. Through its 6 O, Ti shares edges with 3 Sb, and corners with 6 Y. Through its 6 O, Sb shares edges with 3 Ti, and corners with 6 Y.", "The formation energy is relative to hcp Y (ferromagnetic in r²SCAN, unlike the real metal; the moments lower that metal by about 40 meV per Y atom), ω-Ti (lower in r²SCAN than its usual form), rhombohedral Sb and O₂ molecules.", "The TiO₂ in the mixture lies 14 meV per atom below its usual form, which is in space group P4_2/mnm (COD 9001681).", "The relaxed crystal is itself among the listed phases, one built by analogy with a form of LaTiSbO₆.", "No moments survive from a start with parallel spins.", "The band gap is indirect, from a point near k = (0.33, 0, 0) to Γ. The least direct gap lies at Γ. Here k is in the reciprocal axes of the conventional cell."]}, "run_times": {"relaxation_and_ground_state": ["The learned potential PET-MAD, first guess at the structure, which DFT may not use (9 atoms): 12 s on 4 vCPUs (AMD EPYC).", "r²SCAN single point, 3 runs (9 atoms): from 4 s (4×4×4 k-mesh) to 28 s (392 k-points) on 4 vCPUs, summing to 38 s.", "r²SCAN relaxation (9 atoms, 96 k-points, 4 steps): 6 s on 4 vCPUs (AMD EPYC 9R45).", "r²SCAN single point with band energies, 2 runs (9 atoms, 96 k-points): 4 s (bands at 15 k-points) and 11 s (bands at 82 k-points) on 4 vCPUs (Intel Xeon 6975P-C).", "r²SCAN+SOC single point with band energies (9 atoms, 4×4×4 k-mesh, bands at 10 k-points): 8 s on 4 vCPUs (AMD EPYC).", "Together these used 5.3 vCPU-minutes."]}}